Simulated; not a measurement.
{"formula": "KSr2TiCl8", "space_group": "P2/m", "property": "effective masses", "method": {"name": "r²SCAN+U+rVV10 without spin–orbit coupling or phonons, as the bare bands' conductivity masses, averaged over each edge's carriers at 300 K", "program": "The DFT code and BoltzTraP2 26.3.1"}, "notes": ["A carrier's mass is the harmonic mean over directions.", "The distance to the next band is the least at one k-point, among the states within 0.1 eV of the edge.", "A density-of-states mass is that of one band with both spins which would hold as many carriers.", "The moments are held in their order, which a real crystal may have lost at 300 K. Another order, even of nearly the same energy, can halve or double a heavy mass.", "Values are capped at 50 mₑ. A heavier mass is only rough, and the interpolation's noise can make it far too light.", "These masses can depend strongly on the U, and with the same U two codes differed by a quarter in one of our tests. Real carriers in such a crystal may hop as small polarons, which are left out.", "Coordinates of k are in the reciprocal axes of the conventional cell.", "The remaining notes are on the crystal's structure and ground state.", "In our tests on five chlorides and bromides, the gap in r²SCAN with a U was up to 1.5 eV too narrow.", "r²SCAN+U+rVV10 can choose the wrong magnetic order, or give one to a crystal that really has none.", "A U can give moments to a compound with one d electron that really has none, as it does the metal SrVO₃, and VO₂, whose ions really pair."], "caution": "Some of these results are doubtful; see the notes after them.", "structure": {"cell": {"a": 6.259, "b": 8.712, "c": 6.471, "beta": 89.8}, "sites": [["K", "1a", 0, 0, 0], ["Sr", "2l", 0.5, 0.2554, 0.5], ["Ti", "1b", 0, 0.5, 0], ["Cl", "2m", 0.2554, 0, 0.624], ["Cl", "2n", 0.2293, 0.5, 0.6804], ["Cl", "4o", 0.2282, 0.3017, 0.1423]], "relaxed_in": "r²SCAN+U+rVV10 (U = 1.4 eV on Ti)", "starting_structure": "a calculated one from the Alexandria database"}, "values": {"electron_mass_mₑ": 18, "electron_masses_by_direction_mₑ": {"at 15° from the normal to the bc plane": 13, "at 15° from c": 17, "along b": 32}, "electron_density_of_states_mass_mₑ": 7.7, "effective_density_of_conduction_states_at_300_K_per_cm3": 5.3e+20, "conduction_bottom_at": "Γ", "distance_to_the_next_conduction_band_of_its_spin_eV": 0.01, "distance_to_the_conduction_bottom_of_the_other_spin_eV": 0.65, "hole_mass_mₑ": 6.4, "hole_masses_by_direction_mₑ": {"at 9° from a": 3.7, "at 9° from the normal to the ab plane": 5.3, "along b": "over 50"}, "hole_density_of_states_mass_mₑ": 3.6, "effective_density_of_valence_states_at_300_K_per_cm3": 1.7e+20, "valence_top_at": "zone-boundary point k = (0, 0.5, 0)", "distance_to_the_next_valence_band_of_its_spin_eV": 1.3, "distance_to_the_valence_top_of_the_other_spin_eV": 1.37}, "ground_state": {"method": "r²SCAN+U+rVV10", "program": "dft", "energy_above_hull_meV_per_atom": 83, "magnetic_order": "ferromagnetic", "kind_of_order_is_decided_in_this_method": false}, "notes_on_the_results": {"notes": ["Holes, whose edge lies at the zone-boundary point k = (0, 0.5, 0): 3.67 mₑ at 9° from a, 5.33 at 9° from the normal to the ab plane and 120 along b, with a harmonic mean of 6.41. Their density-of-states mass, that of one band with both spins which would hold as many carriers as all their valleys do, is 3.64 mₑ. At the edge's own wavevector, the next band of its spin lies 1.38 eV lower. Among the states within 0.1 eV of the edge, that vertical distance falls to about 1.30 eV. The other spin's edge lies about 1.37 eV lower.", "The remaining notes are on the crystal's structure and ground state.", "The magnetic order is undecided, since the lowest states are too close to rank with confidence.", "The gap depends on the order: in r²SCAN+U+rVV10 and on the same k-points, another state, with opposed spins and no net moment, has a gap that is 0.15 eV wider."], "on_the_method": {"known_error": "We have no test on magnets or on bands as narrow as its electrons' and holes', whose masses depend strongly on the functional and the U, and whose real carriers often hop as small polarons."}}, "run_times": {"this_property": ["r²SCAN+U+rVV10 single point with band energies, 4 runs (12 atoms, 120 k-points, spin-polarised): from 12 s (bands at 52 k-points) to 49 s (bands at 320 k-points) on 16 vCPUs, summing to 2.2 min.", "BoltzTraP2, band interpolation and Boltzmann transport (12 atoms, 3 bands, 236 irreducible k-points): 3 s on 4 vCPUs (Intel Xeon).", "Together these used 36 vCPU-minutes."]}}